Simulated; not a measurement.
{"formula": "Ag6SeS2", "space_group": "C2/m", "property": "band gap under pressure", "method": {"name": "r²SCAN, from cells of slightly less and more volume with the shape and atoms relaxed, at 0 K", "program": "dft", "known_error": "In our tests of r²SCAN on nine mostly stiff crystals without moments, the gap's dE/d ln V was on average 1.0 eV from the measured one and its dE/dP 7 meV per GPa, though a soft crystal's error per GPa can be many times that."}, "notes": ["The remaining notes are on the crystal's structure and ground state.", "r²SCAN puts Cu's and Ag's filled d levels too high, so such a compound's gap is typically 0.6 to 1.1 eV too narrow, and can close."], "caution": "Some of these results are doubtful; see the notes after them.", "structure": {"cell": {"a": 13.289, "b": 4.308, "c": 8.274, "beta": 116.99}, "sites": [["Ag", "4i", 0.0519, 0, 0.3371], ["Ag", "4i", 0.2924, 0, 0.4231], ["Ag", "4i", 0.3646, 0, 0.8428], ["Se", "2a", 0, 0, 0], ["S", "4i", 0.1536, 0, 0.6705]], "relaxed_in": "r²SCAN", "starting_structure": "a calculated one from the Alexandria database"}, "values": {"gap_slope_with_pressure_meV_per_GPa": -76.9, "gap_slope_with_log_volume_eV": 1.75, "least_direct_gap_slope_with_log_volume_eV": 1.51, "hydrostatic_bulk_modulus_GPa": 22.8}, "ground_state": {"method": "r²SCAN", "program": "dft", "energy_above_hull_meV_per_atom": 82, "band_gap_eV": 0.18, "magnetic_order": "none"}, "notes_on_the_results": {"notes": ["With 1% less and more volume (steps of 0.01 in ln V), and the shape and atoms relaxed, the pressure changes by +0.22 and −0.24 GPa, which is a bulk modulus of 22.8 GPa. Each 1% of volume changes a by −0.11%, b by 0.44% and c by 0.89%, and the angles too.", "The r²SCAN gap changes by −18 meV when squeezed and by +17 meV when stretched, so dE/d ln V is 1.75 eV and dE/dP is −76.9 meV per GPa.", "The least direct gap changes by −16 meV when squeezed and by +15 meV when stretched, so its dE/d ln V is 1.51 eV and its dE/dP is −66.5 meV per GPa.", "In this method a strain lowers the structure's energy, so it is mechanically unstable, and these results are for it with its symmetry kept."]}, "run_times": {"this_property": ["r²SCAN relaxation in a fixed cell, 9 runs (9 atoms, 189 k-points): from 7 s (1 step) to 14 s (4 steps) on 16 vCPUs (AMD EPYC), summing to 1.7 min.", "r²SCAN single point with band energies, 3 runs (9 atoms, 108 k-points, bands at 205 k-points): 12 to 13 s each on 16 vCPUs (AMD EPYC), summing to 37 s.", "Together these used 37 vCPU-minutes."]}}